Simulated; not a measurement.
{"fragment": "Ni(CO)", "formula": "NiCO", "covered_by": "CO*, 6 in the cell, or 5.7 a nm²", "face": "δ-Ni₂Si(100)", "about": "Part of a network of reactions for the thermal atomic layer deposition of Ni2Si on itself. The slab was cut from the crystal at rev-vdW-DF2's lattice (a = 5.016, b = 3.715, c = 7.040 Å), and is 6.9 Å thick, with its lowest 44% of atoms held and Ni outermost. In rev-vdW-DF2 it had the lowest surface energy, by only 1 to 3%, of 57 endings of 9 low-index faces that aren't polar, each in its smallest cell, at chemical potentials midway between those of the film's equilibria with its two neighbouring solids. In rev-vdW-DF2's tests of this slab with Cl, CO and an adatom, a finer k-mesh than the energies' moved an energy of adsorption by up to 0.007 eV (0.5%), a wider cell (where the site was the same) by 0.009 eV (0.7%), and more held layers by 0.07 eV (5.0%), where the percentages are of those energies' mean size. The film is taken to be this form of the crystal, though it may grow in another, or be amorphous.", "method": "Plane-wave PAW DFT in our DFT code. rev-vdW-DF2 made the structures and vibrations, from starts that learned potentials proposed, and r²SCAN+rVV10, optB88-vdW and RPBE are single points on those structures. optB88-vdW is close kin to rev-vdW-DF2, so their agreement shows little. RPBE has no dispersion, so it binds large fragments too weakly, to the slab and to each other. A star marks what is adsorbed. Energies are electronic, with no zero-point energy unless they say so. PET-MAD ran with D3 dispersion. The slab is Ni48Si24, with its lowest 32 atoms held, in a cell of 1.05 nm² by 22.5 Å, with a dipole correction. Its k-mesh is 2×2 shifted for structures and 3×3 for energies, which are extrapolated from a Gaussian smearing of 0.2 eV. Each energy had a search for lower electronic states. rev-vdW-DF2's also tested for a magnet, and the other methods have spin only where it found one. In a bond or a structure the slab's atoms are marked (s) and the layer's (l), and z is from the slab's highest atom under the layer alone. Atoms count as bonded within 1.22 times the sum of their covalent radii plus 0.1 Å, and hollows of different stacking aren't told apart. Wavenumbers are with the slab held still, so by the reduced mass the stretch of a bond to one of its atoms is too low, by up to about half where that atom is much the lighter. The layer is held still too, so the stretch of a heavy atom's bond to one of its light atoms can be several times too low. The layer's copies are spectators, and whatever the equation names is added to them. Every structure has that same count, which stay whole on the slab but are arranged anew, and its energy is taken against the layer alone, as its own search arranged it, which needn't be the lowest way. What is added can squeeze the spectators into the rest of a small cell, which can cost more than on a wide face at this coverage. Only a metal atom that is added, bare or in a complex, may bond to spectators, and not if one of its ligands is their like. Any other bond to one counts as another species, and so as another step. Whether such a layer would form, or last at a process's temperature, isn't tested here.", "the_layer_alone_in_rev-vdW-DF2": {"copies_by_their_bonds": {"C to 1 Ni": 6}}, "known_errors": ["Against 9 binding energies of H, O and small molecules on Ru, Rh and Ir, derived from measurements, the mean absolute error was 0.33 eV (29% of the mean size) in rev-vdW-DF2, 0.49 (43%) in r²SCAN+rVV10, 0.33 (29%) in optB88-vdW and 0.29 (25%) in RPBE. In rev-vdW-DF2, all of them were too strong. RPBE's error is mostly that of NH₃ and two alkanes, which it binds too weakly or not at all. In rev-vdW-DF2, 7 differences between them of over 0.2 eV (0.61 on average) were 25% off, and 100% had the right sign. So rev-vdW-DF2 missed our pass mark (0.2 eV and 25%, with differences under 50% off and 85% right in sign). Trends between faces are barely tested. No measured case had a halogen, a precursor or a large ligand, or was on Mo or a compound.", "In all 26 whole reactions that were checked against tabulated enthalpies (of metal halides, carbonyls and RuO₄), all four methods put the way from the gaseous precursor to the film too far uphill, by a mean 1.6 to 1.9 eV a molecule (47% to 57% of the mean size). Their spread doesn't show this error, and how it's shared among the steps is unknown.", "That check is of clean faces. Among spectators only two values were checked, water's binding among O on Ru and CO's barrier to burning among O on Rh (with 0.44 of a layer, against the measured 0.5), and the mean absolute error was 0.18 eV (20% of the mean size) in rev-vdW-DF2, 0.33 (37%) in r²SCAN+rVV10, 0.18 (21%) in optB88-vdW and 0.27 (30%) in RPBE. These are too few for a pass.", "A lower arrangement may exist. A fragment that is no step's reactant has seldom had such a start.", "Of 161 random states and tops on covered faces, a search twice as long from another seed found one lower by over 0.1 eV for 29 (18%), by 1.12 eV at most, and only a higher one for 25. It found one for 1 of the 2 that had none.", "In 14 random cases with no spin in the narrower cells, VASP's r²SCAN+rVV10 gave the saddles' heights over their two ends within 0.008 eV of this program's on average (1.0% of their mean size), and 0.04 eV at worst."], "search": "The learned potential PET-MAD relaxed 64 starts, and then 32 changes to the lowest. Some were set aside, as it bonded to a spectator (19 starts). Another learned potential relaxed the lowest again. DFT relaxed 3 of the proposed structures.", "reaction": "Ni(solid) + CH4(g) + H2O(g) → Ni(CO)* + 3 H2(g)", "its_energy_eV": {"covered": {"rev-vdW-DF2": 1.05, "r²SCAN+rVV10": 1.26, "optB88-vdW": 0.95, "RPBE": 1.41, "range": "0.46 eV, 39% of their mean size (0.31 eV without RPBE)", "signs": "agree"}, "clean": {"rev-vdW-DF2": 0.94, "r²SCAN+rVV10": 1.2, "optB88-vdW": 0.83, "RPBE": 1.11}}, "rise_from_the_clean_face_eV": {"rev-vdW-DF2": 0.11, "r²SCAN+rVV10": 0.06, "optB88-vdW": 0.12, "RPBE": 0.3, "range": "0.24 eV, 163% of their mean size (0.06 eV without RPBE)", "signs": "agree"}, "in_rev-vdW-DF2": {"bonded": "Ni to 3 Ni and 3 Si", "bonded_on_the_clean_face": "Ni to 3 Ni and 3 Si", "bonds_to_the_slab_Å": {"Ni1–Si(s)": [2.34, 2.34, 2.7], "Ni1–Ni(s)": [2.37, 2.53, 2.53]}, "own_bonds_Å": {"Ni1–C2": 1.77, "C2–O3": 1.15}, "bader_charge_e": -0.1, "bader_charges_e": {"Ni1": 0.06, "C2": 0.93, "O3": -1.09}, "work_function_eV": {"the_layer_alone": 5.7, "with_it": 5.78}, "wavenumbers_cm-1": "45 54 117 167 186 376 382 498 2026", "to_the_nearest_spectators_Å": ["Ni1–C(l) 3.85", "Ni1–C(l) 3.86", "Ni1–C(l) 4.57"], "structure_Å": "Ni1 0.00 0.00 0.29; C2 0.03 0.03 2.06; O3 0.02 0.03 3.21; Ni(s) -0.13 -0.14 -2.07; Si(s) -1.74 -1.84 -0.66; Si(s) 2.05 -0.56 -0.70; Si(s) -0.67 2.01 -0.70; Ni(s) 0.47 -2.23 -0.81; Ni(s) -2.25 0.35 -0.81; C(l) 3.45 0.86 1.79; C(l) 0.67 3.49 1.78; C(l) -4.06 -1.52 1.75"}, "run_times": ["a search for a fragment's layers with the learned potential PET-MAD (112 atoms): 4,357 s on 16 vCPUs (AMD EPYC).", "anneals by molecular dynamics, and relaxations with a learned potential, and not DFT (84 atoms): 110 s on one shared H100.", "relaxations with a learned potential, and not DFT, 2 runs (84 to 87 atoms): 2 s each on one shared H100.", "rev-vdW-DF2 relaxation of a slab in our DFT code, 8 runs (84 to 87 atoms): 105 to 294 s each on 16 vCPUs (AMD EPYC, Intel Xeon).", "rev-vdW-DF2 single point on a slab in our DFT code, with a search for lower electronic states, 3 runs (84 to 87 atoms): 34 to 335 s each on 16 vCPUs (AMD EPYC).", "a search for a fragment's poses with the learned potential PET-MAD (75 atoms): 442 s on 16 vCPUs (AMD EPYC).", "a search for a fragment's poses among spectators with the learned potential PET-MAD (87 atoms): 368 s on 16 vCPUs (AMD EPYC).", "r²SCAN+rVV10 single point on a slab in our DFT code, with a search for lower electronic states, 2 runs (84 to 87 atoms): 114 to 208 s each on 16 vCPUs (AMD EPYC).", "optB88-vdW single point on a slab in our DFT code, with a search for lower electronic states, 2 runs (84 to 87 atoms): 62 to 101 s each on 16 vCPUs (AMD EPYC, Intel Xeon).", "RPBE single point on a slab in our DFT code, with a search for lower electronic states, 2 runs (84 to 87 atoms): 31 to 42 s each on 16 vCPUs (AMD EPYC).", "rev-vdW-DF2 force constants of an adsorbate by finite differences in our DFT code (87 atoms): 464 s on 16 vCPUs (Intel Xeon)."]}